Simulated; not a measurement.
{"material": "amorphous Al₂O₃", "defect": "Pb in place of Al", "method": "These results are calculated by density functional theory, in the hybrid HSE06 unless a key names another functional. The film is modelled by 6 periodic cells, with no surface, which were chosen from 8 for a low energy and a wide gap. First the learned potential PET-MAD-S 1.6 quenched them from the melt at about 60 K/ps, with springs to keep hot anions from pairing. r²SCAN then aged each by keeping whichever of over 100 local disturbances lowered it, and r²SCAN+rVV10 relaxed it to zero stress. Plain r²SCAN then relaxed its atoms once more. Each site is a random Al atom of a cell. The film only relaxes about the defect, and isn't melted or annealed with it, so an impurity that was there during growth may be bonded otherwise. Our plane-wave PAW DFT code relaxed each charge at fixed volume and spin, first in r²SCAN (500 eV) from distorted starts and from the neighbouring charges' structures, and then in HSE06 (450 eV) from the best of those, at the k-point (¼, ¼, ¼), with Γ too for the band edges. Spin–orbit coupling and zero-point motion are left out. Charged cells have Kumagai and Oba's correction, and vertical levels that of Gake et al., both in our own code, with the film's dielectric constants from perturbation theory in r²SCAN, at Γ in one to three of its cells.", "known_error": "In our tests, mostly on vacancies, H and main-group guests in oxides and nitrides, a site's thermodynamic level in HSE06 moved by 0.05 eV in VASP at the same structures (root mean square), by 0.2 in a cell four times as large, and by 0.2 with 60% more starts, which moved a mean of six sites by 0.1. Most hardly moved, and a few by 1 eV or more. Those starts moved HSE06's vertical levels by 0.4 eV, and formation energies in both HSE06 and r²SCAN by 0.2, apart from two sites in Si₃N₄. Where we compared them, HSE06's gaps of such cells lay from about 1.5 eV under measured ones (SiO₂ and AlN) to about 1 over (Nb₂O₅), so whether a level near an edge is in a real film's gap isn't settled.", "check_against_measurements": "In HSE06, eleven vertical levels in amorphous oxides were 0.9 eV from measured absorption, photoemission and detrapping energies (root mean square), which misses our bar of 0.6, though an absorption also has the attraction that these leave out. The error in a change was 1.2 eV, against 2.1 for predicting none. HSE06's thermodynamic levels in two silicate glasses failed against redox potentials in melts: under 80% of pairs were in order, and changes were worse than predicting none. A melt compensates each charge and these cells don't, and the errors follow the defect's charge, by about 1 eV for each unit.", "definitions": "A level is the Fermi level at which two relaxed charges are equal in energy, whatever barrier lies between them. A vertical level keeps the atoms of its first charge, and has no attraction between electron and hole. Each method's edges are its own highest filled and lowest empty levels of the same cell with nothing added. They can be tail states, and they and the film's own traps can lie on the miscoordinated atoms that a fast quench leaves. U is the level at which a charge gains an electron less that at which it loses one. It is given only at sites where every carrier is on or beside the defect, and the spin on the Pb changes in both steps with no bond between anions made or broken, so its mean needn't be the difference of the mean levels. A carrier counts as spread if under about half of it lies in a sphere of 15 atoms' volume. So small a cell can't hold a shallow, hydrogen-like state. A state with no unpaired electron is spin-restricted. Each method has its own state of each charge, which is the lowest that it found, except that one with a spread carrier has to be 0.7 eV lower to count, and one with a carrier trapped elsewhere 0.5 eV. Charges that weren't tried can be lower, as the film itself can trap further carriers. A bond is any contact within 0.45 Å of the covalent radii's sum that no third atom bridges at over 80°. Formation energies have the Fermi level at the method's own valence edge, and exchange atoms with fcc Pb and fcc Al. They leave out what the glass itself gained, where undoing the defect shows a gain. If the Pb held all the change, its formal valence would be the charge plus 3. An atom's spin or share is that in its Voronoi cell.", "charges_tried": ["+1", "0", "−1"], "site": "1 of 6", "place_angstrom": [2.34, 6.33, 3.1], "bonds_of_the_Al_that_was_there_in_r2scan": "O at 1.82, O at 1.89, O at 1.94, O at 1.99, O at 2.00, O at 2.22 Å", "the_host_cells_atoms_by_number_of_bonds_in_r2scan": {"Al": {"4": 16, "5": 25, "6": 3}, "O": {"3": 57, "4": 9}}, "structure_before_relaxing_made_from_the_r2scan_host": {"lattice_angstrom": [[10.449, 0.259, -0.019], [0.262, 10.756, 0.165], [-0.018, 0.166, 10.526]], "positions_angstrom": {"Al1": [6.58, 10.98, 6.12], "Al2": [1.52, 3.31, 2.31], "Al3": [10.37, 10.93, 10.51], "Al4": [8.77, 9.14, 6.63], "Al5": [0.96, 8.06, 4.69], "Al6": [7.98, 6.15, 5.68], "Al7": [7.41, 5.79, 0.95], "Al8": [1.61, 1.05, 4.25], "Al9": [8.69, 9.91, 3.99], "Al10": [6.87, 8.11, 9.58], "Al11": [3.22, 6.97, 6.41], "Al12": [0.59, 3.12, 9.96], "Al13": [7.49, 10.69, 8.89], "Al14": [1.97, 8.17, 0.34], "Al15": [7.81, 3.78, 6.49], "Al16": [9.69, 1.61, 2.25], "Al17": [3.84, 7.44, 8.91], "Al18": [6.01, 8.2, 6.85], "Al19": [8.77, 5.45, 8.91], "Al20": [4.64, 2.1, 4.0], "Al21": [2.36, 0.94, 8.54], "Al22": [9.95, 7.95, 9.27], "Al23": [9.3, 7.01, 3.03], "Al24": [0.28, 5.63, 0.72], "Al25": [6.92, 1.86, 1.5], "Al26": [3.53, 3.02, 10.41], "Al27": [8.29, 2.46, 8.82], "Al28": [2.07, 0.73, 1.0], "Al29": [0.48, 2.52, 6.94], "Al30": [1.43, 8.69, 7.69], "Al31": [4.79, 7.46, 1.51], "Al32": [3.37, 9.71, 3.6], "Al33": [5.03, 2.28, 7.23], "Al34": [3.55, 10.23, 6.75], "Al35": [7.92, 4.07, 3.42], "Al36": [2.69, 4.0, 5.0], "Al37": [4.94, 5.2, 5.42], "Al38": [5.03, 4.35, 2.28], "Al39": [3.0, 4.25, 7.91], "Al40": [9.11, 1.53, 5.36], "Al41": [6.05, 3.78, 9.64], "Al42": [5.94, 10.16, 3.1], "Al43": [8.3, 9.64, 1.15], "O44": [1.94, 4.58, 3.37], "O45": [7.37, 9.26, 7.85], "O46": [2.87, 2.28, 4.47], "O47": [5.61, 1.81, 5.51], "O48": [8.24, 3.07, 4.85], "O49": [7.26, 5.09, 9.97], "O50": [0.45, 1.38, 5.6], "O51": [5.01, 6.96, 5.99], "O52": [10.07, 8.86, 7.75], "O53": [2.48, 8.13, 3.67], "O54": [6.75, 4.95, 2.36], "O55": [8.8, 0.74, 9.12], "O56": [8.7, 5.3, 7.07], "O57": [3.09, 5.77, 5.11], "O58": [8.58, 5.74, 4.06], "O59": [0.42, 1.44, 0.49], "O60": [3.13, 1.2, 10.1], "O61": [4.38, 0.35, 3.52], "O62": [6.9, 3.4, 7.97], "O63": [2.2, 10.81, 2.81], "O64": [1.96, 10.34, 7.85], "O65": [0.55, 2.14, 3.14], "O66": [9.4, 3.76, 9.33], "O67": [7.03, 10.84, 1.94], "O68": [7.63, 7.79, 6.01], "O69": [8.44, 10.92, 6.26], "O70": [6.68, 4.94, 5.61], "O71": [0.93, 1.95, 8.52], "O72": [2.21, 3.86, 9.5], "O73": [0.57, 3.97, 1.0], "O74": [9.1, 6.2, 1.45], "O75": [1.55, 7.63, 6.25], "O76": [3.39, 8.48, 7.52], "O77": [3.28, 6.01, 8.01], "O78": [5.64, 2.51, 2.51], "O79": [9.16, 0.23, 1.28], "O80": [1.66, 3.81, 6.61], "O81": [7.11, 9.7, 10.31], "O82": [8.29, 7.22, 9.16], "O83": [4.59, 4.06, 4.02], "O84": [6.38, 7.2, 0.72], "O85": [4.09, 6.06, 2.31], "O86": [1.51, 6.75, 1.33], "O87": [4.86, 3.98, 0.5], "O88": [5.26, 9.76, 6.36], "O89": [4.51, 3.19, 8.81], "O90": [9.11, 2.58, 7.05], "O91": [0.46, 6.75, 3.66], "O92": [5.56, 7.6, 8.55], "O93": [9.7, 9.16, 10.57], "O94": [8.35, 2.8, 2.16], "O95": [4.81, 8.87, 2.59], "O96": [3.57, 1.15, 7.28], "O97": [8.56, 8.64, 2.68], "O98": [4.19, 3.9, 6.51], "O99": [6.98, 2.36, 10.28], "O100": [3.71, 7.99, 10.61], "O101": [1.62, 10.07, 10.91], "O102": [6.21, 0.95, 7.76], "O103": [2.65, 10.26, 5.2], "O104": [9.19, 0.72, 3.74], "O105": [2.79, 2.45, 1.48], "O106": [7.01, 10.05, 4.48], "O107": [9.82, 9.03, 5.05], "O108": [10.35, 6.18, 9.54], "O109": [1.44, 7.9, 9.27], "Pb110": [2.34, 6.33, 3.1]}}, "gap_in_hse06_ev": 5.67, "gap_in_r2scan_ev": 4.57, "levels": [{"charges": "+1/0", "above_valence_edge_in_hse06_ev": 2.77, "below_conduction_edge_in_hse06_ev": 2.9, "above_valence_edge_in_r2scan_ev": 1.86}, {"charges": "0/−1", "above_valence_edge_in_hse06_ev": 2.76, "below_conduction_edge_in_hse06_ev": 2.92, "above_valence_edge_in_r2scan_ev": 1.96}, {"charges": "+1/−1", "above_valence_edge_in_hse06_ev": 2.76, "below_conduction_edge_in_hse06_ev": 2.91, "above_valence_edge_in_r2scan_ev": 1.91}], "vertical_levels": [{"from_charge": "+1", "to_charge": "0", "above_valence_edge_in_hse06_ev": 4.35, "below_conduction_edge_in_hse06_ev": 1.32}, {"from_charge": "0", "to_charge": "+1", "above_valence_edge_in_hse06_ev": 1.26, "below_conduction_edge_in_hse06_ev": 4.41}, {"from_charge": "0", "to_charge": "−1", "above_valence_edge_in_hse06_ev": 4.16, "below_conduction_edge_in_hse06_ev": 1.51}, {"from_charge": "−1", "to_charge": "0", "above_valence_edge_in_hse06_ev": 1.45, "below_conduction_edge_in_hse06_ev": 4.22}], "u_by_charge_in_hse06_ev": {"0": -0.01}, "states_in_hse06": [{"charge": "+1", "unpaired_electrons": 0, "lowest_of_the_charges_tried_at_fermi_levels": "below 2.76 eV", "formation_energy_in_r2scan_ev": 4.52, "correction_included_in_hse06_ev": 0.45, "bonds_of_the_added_Pb": "O at 2.09, O at 2.09, O at 2.12, O at 2.18, O at 2.21, O at 2.24 Å", "unpaired_electrons_tried_in_either_method": [0], "starts": {"HSE06": 1, "r²SCAN": 8}, "largest_force_ev_per_angstrom": 0.033, "relaxed_positions_of_atoms_that_moved_over_0.15_angstrom": {"Al2": [1.58, 3.09, 2.28], "Al3": [10.3, 11.02, 10.35], "Al8": [1.63, 1.13, 4.55], "Al14": [2.02, 8.53, 0.39], "Al21": [2.19, 0.7, 8.55], "Al28": [2.14, 0.65, 0.77], "Al29": [0.4, 2.58, 7.06], "Al32": [3.38, 9.65, 3.38], "Al33": [4.88, 2.18, 7.21], "Al34": [3.48, 10.2, 6.62], "Al36": [2.66, 3.9, 5.19], "Al38": [5.18, 4.26, 2.23], "O44": [1.79, 4.27, 3.54], "O50": [0.37, 1.54, 5.64], "O53": [2.5, 8.14, 3.92], "O60": [3.22, 1.19, 9.95], "O61": [4.27, 0.37, 3.28], "O63": [2.44, 9.86, 1.86], "O64": [1.83, 10.33, 7.48], "O65": [0.86, 1.67, 3.04], "O78": [5.79, 2.49, 2.56], "O85": [4.29, 5.99, 2.13], "O86": [1.46, 6.91, 1.25], "O94": [8.49, 2.78, 2.2], "O95": [4.91, 8.77, 2.66], "O101": [1.58, 10.35, 10.13], "O103": [2.61, 10.31, 4.95], "O105": [2.88, 2.29, 1.45]}}, {"charge": "0", "unpaired_electrons": 1, "carriers": "on or beside the defect", "formation_energy_in_r2scan_ev": 6.37, "bonds_of_the_added_Pb": "O at 2.20, O at 2.27, O at 2.28, O at 2.31, O at 2.32, O at 2.35 Å", "atoms_with_most_spin": [{"atom": "Pb110", "spin": 0.3}, {"atom": "O85", "spin": 0.19, "from_the_added_atom_angstrom": 2.3, "bonds": "Al at 1.74, Al at 1.86, Pb at 2.27 Å"}, {"atom": "O44", "spin": 0.16, "from_the_added_atom_angstrom": 2.3, "bonds": "Al at 1.73, Al at 1.83, Pb at 2.28 Å"}, {"atom": "O86", "spin": 0.12, "from_the_added_atom_angstrom": 2.3, "bonds": "Al at 1.76, Al at 1.82, Pb at 2.32 Å"}], "unpaired_electrons_tried_in_either_method": [1], "starts": {"HSE06": 1, "r²SCAN": 17}, "largest_force_ev_per_angstrom": 0.044, "relaxed_positions_of_atoms_that_moved_over_0.15_angstrom": {"Al2": [1.55, 3.11, 2.35], "Al3": [10.29, 11.01, 10.35], "Al8": [1.65, 1.12, 4.56], "Al14": [2.04, 8.53, 0.4], "Al16": [9.79, 1.48, 2.27], "Al17": [3.69, 7.52, 8.94], "Al21": [2.19, 0.69, 8.6], "Al28": [2.13, 0.68, 0.84], "Al29": [0.4, 2.56, 7.09], "Al31": [4.94, 7.53, 1.41], "Al32": [3.38, 9.62, 3.4], "Al33": [4.88, 2.18, 7.22], "Al36": [2.57, 3.88, 5.23], "Al38": [5.22, 4.28, 2.23], "O44": [1.58, 4.15, 3.73], "O46": [2.97, 2.23, 4.66], "O50": [0.38, 1.54, 5.65], "O53": [2.5, 8.13, 3.95], "O54": [6.92, 4.86, 2.24], "O57": [3.05, 5.61, 5.22], "O61": [4.27, 0.39, 3.28], "O63": [2.46, 9.88, 1.88], "O64": [1.84, 10.34, 7.51], "O65": [0.91, 1.57, 3.02], "O73": [0.7, 4.03, 1.1], "O75": [1.46, 7.49, 6.32], "O78": [5.83, 2.49, 2.58], "O80": [1.62, 3.79, 6.8], "O84": [6.51, 7.27, 0.65], "O85": [4.51, 5.99, 2.09], "O86": [1.34, 7.04, 1.18], "O87": [4.93, 3.83, 0.5], "O91": [0.32, 6.78, 3.69], "O94": [8.54, 2.76, 2.2], "O95": [4.93, 8.79, 2.66], "O96": [3.47, 1.04, 7.32], "O101": [1.57, 10.36, 10.16], "O103": [2.65, 10.32, 4.99], "O109": [1.63, 7.97, 9.27], "Pb110": [2.44, 6.14, 3.01]}}, {"charge": "−1", "unpaired_electrons": 0, "carriers": "on or beside the defect", "lowest_of_the_charges_tried_at_fermi_levels": "above 2.76 eV", "formation_energy_in_r2scan_ev": 8.34, "correction_included_in_hse06_ev": 0.01, "bonds_of_the_added_Pb": "O at 2.29, O at 2.40, O at 2.41, O at 2.44, O at 2.44 Å", "unpaired_electrons_tried_in_either_method": [0, 2], "starts": {"HSE06": 1, "r²SCAN": 31}, "largest_force_ev_per_angstrom": 0.013, "relaxed_positions_of_atoms_that_moved_over_0.15_angstrom": {"Al2": [1.49, 3.14, 2.42], "Al3": [10.29, 11.0, 10.36], "Al8": [1.69, 1.13, 4.57], "Al10": [6.89, 8.19, 9.45], "Al14": [2.07, 8.55, 0.4], "Al16": [9.82, 1.44, 2.27], "Al17": [3.66, 7.54, 8.93], "Al18": [5.86, 8.15, 6.8], "Al21": [2.19, 0.68, 8.65], "Al25": [7.1, 1.86, 1.53], "Al29": [0.4, 2.52, 7.12], "Al31": [5.0, 7.56, 1.41], "Al32": [3.38, 9.6, 3.41], "Al33": [4.88, 2.18, 7.23], "Al35": [8.08, 4.04, 3.39], "Al36": [2.43, 3.87, 5.26], "Al38": [5.28, 4.32, 2.24], "O44": [1.29, 3.98, 3.9], "O46": [2.99, 2.26, 4.7], "O50": [0.4, 1.53, 5.66], "O53": [2.52, 8.11, 3.94], "O54": [7.0, 4.8, 2.2], "O57": [3.02, 5.55, 5.25], "O61": [4.27, 0.42, 3.28], "O63": [2.49, 9.89, 1.88], "O64": [1.86, 10.34, 7.53], "O65": [0.98, 1.46, 2.97], "O73": [0.68, 4.06, 1.12], "O75": [1.45, 7.47, 6.3], "O76": [3.38, 8.48, 7.37], "O78": [5.86, 2.48, 2.6], "O80": [1.61, 3.78, 6.87], "O84": [6.58, 7.33, 0.63], "O85": [4.72, 6.03, 2.1], "O86": [1.25, 7.15, 1.12], "O87": [4.95, 3.83, 0.52], "O91": [0.3, 6.79, 3.66], "O94": [8.59, 2.73, 2.22], "O95": [4.96, 8.83, 2.66], "O96": [3.49, 1.03, 7.37], "O100": [3.79, 8.12, 10.66], "O101": [1.56, 10.35, 10.17], "O103": [2.68, 10.33, 5.01], "O109": [1.72, 7.98, 9.23], "Pb110": [2.47, 6.06, 2.93]}}]}